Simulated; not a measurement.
{"fragment": "COH", "formula": "CHO", "face": "TiN(100)", "about": "Part of a network of reactions for the thermal atomic layer deposition of TiN on itself. The slab was cut from the crystal at rev-vdW-DF2's lattice (a = 4.230 Å), and is 6.4 Å thick, with its lowest 50% of atoms held and N and Ti outermost. In rev-vdW-DF2 it had the lowest surface energy of 6 endings with the film's own formula, of 6 low-index faces that aren't polar, each in its smallest cell. In rev-vdW-DF2's tests of this slab with Cl, CO and an adatom, a finer k-mesh than the energies' moved an energy of adsorption by up to 0.03 eV (1.4%), a wider cell (where the site was the same) by 0.010 eV (0.5%), and more held layers by 0.12 eV (6.2%), where the percentages are of those energies' mean size. Its low work function can bring the program's warning of density in the vacuum, but 7.5 Å more vacuum moved the energies of NH₃, NH₂ and Br by under 0.001 eV (0.1% of their binding). Vibrations are taken on a rigid slab, so by the reduced mass the stretch of a bond to one of its N, other than H's, can be a quarter or more too low.", "method": "Plane-wave PAW DFT. rev-vdW-DF2 made the structures and vibrations, from starts that learned potentials proposed, and r²SCAN+rVV10, optB88-vdW and RPBE are single points on those structures. optB88-vdW is close kin to rev-vdW-DF2, so their agreement shows little, and RPBE has no dispersion, so it binds large fragments too weakly. A star marks what is adsorbed. Each fragment is alone in its cell on a clean face, where a film that grows is crowded and rough. Energies are electronic, with no zero-point energy unless they say so. The slab is Ti48N48, with its lowest 48 atoms held, in a cell of 1.07 nm² by 22.5 Å, with a dipole correction. Its k-mesh is 2×2 shifted for structures and 3×3 for energies, which are extrapolated from a Gaussian smearing of 0.2 eV. Each energy had a search for lower electronic states. rev-vdW-DF2's also tested for a magnet, and the other methods have spin only where it found one. Free molecules and solids were relaxed in rev-vdW-DF2 too, in cells and meshes of their own, and each method has one cutoff for them and the slab. Atoms count as bonded within 1.22 times the sum of their covalent radii plus 0.1 Å, and hollows of different stacking aren't told apart. Wavenumbers are with the slab held still, so by the reduced mass the stretch of a bond to one of its atoms is too low, by up to about half where that atom is much the lighter.", "search": "The learned potential PET-MAD relaxed 40 starts, which were made by docking it at random sites. It then tried 16 changes to the lowest. Another learned potential relaxed 96 more starts. DFT relaxed 5 of the proposed structures.", "known_errors": ["Against 9 binding energies of H, O and small molecules on Ru, Rh and Ir, derived from measurements, the mean absolute error was 0.33 eV (29% of the mean size) in rev-vdW-DF2, 0.49 (43%) in r²SCAN+rVV10, 0.33 (29%) in optB88-vdW and 0.29 (25%) in RPBE. In rev-vdW-DF2, all of them were too strong. RPBE's error is mostly that of NH₃ and two alkanes, which it binds too weakly or not at all. In rev-vdW-DF2, 7 differences between them of over 0.2 eV (0.61 on average) were 25% off, and 100% had the right sign. So rev-vdW-DF2 missed our pass mark (0.2 eV and 25%, with differences under 50% off and 85% right in sign). Trends between faces are barely tested. No measured case had a halogen, a precursor or a large ligand, or was on Mo or a compound.", "A random 75 early fragments were searched again, about three times as hard and from another seed. In rev-vdW-DF2 that found a state over 0.1 eV lower (3% of a mean formation energy) in 6 of them, by at most 0.8 eV. The larger ones among them had had about 50 to 65 starts on PET-MAD, where later ones have 112."], "formation_energy_eV": {"reaction": "CH4(g) + H2O(g) → COH* + 2.5 H2(g)", "rev-vdW-DF2": 2.91, "r²SCAN+rVV10": 3.09, "optB88-vdW": 2.88, "RPBE": 3.59, "range": "0.71 eV, 23% of their mean size (0.21 eV without RPBE)", "signs": "agree"}, "in_rev-vdW-DF2": {"bonded": "C to 1 N and 2 Ti", "bonds_to_the_slab_Å": {"C1–N(s)": [1.37], "C1–Ti(s)": [2.23, 2.23]}, "own_bonds_Å": {"C1–O2": 1.43, "O2–H3": 0.97}, "bader_charge_e": -0.21, "bader_charges_e": {"C1": 0.33, "O2": -1.09, "H3": 0.55}, "work_function_eV": {"clean": 3.17, "with_it": 3.14}, "d_band_centre_of_the_bonded_atoms_when_clean_eV": 0.79, "largest_move_of_a_slab_atom_Å": 0.13, "wavenumbers_cm-1": "96 143 279 401 419 733 984 1195 3676", "poses_and_their_eV_above_it_on_the_structures_mesh": [["C to 1 N and 2 Ti", 0.0], ["C to 1 N and 2 Ti", 0.24], ["C to 1 N and 2 Ti", 0.26], ["C to 1 N and 2 Ti; O to 1 Ti", 0.28]], "structure_Å": "C1 0.00 0.00 1.19; O2 -0.54 -0.81 2.23; H3 -0.27 -0.41 3.07; Ti(s) -0.73 1.69 -0.06; Ti(s) 1.84 -0.03 -0.06; N(s) -0.34 -0.50 -0.04"}, "run_times": ["a search for a fragment's poses with the learned potential PET-MAD (99 atoms): 210 s on 16 vCPUs (AMD EPYC).", "relaxations with a learned potential, and not DFT (99 atoms): 15 s on one shared H100.", "rev-vdW-DF2 relaxation of a slab, 6 runs (96 to 99 atoms): 72 to 217 s each on 16 vCPUs (AMD EPYC, Intel Xeon).", "rev-vdW-DF2 single point on a slab, with a search for lower electronic states, 3 runs (96 to 99 atoms): 50 to 317 s each on 16 vCPUs (AMD EPYC, Intel Xeon).", "r²SCAN+rVV10 single point on a slab, with a search for lower electronic states, 2 runs (96 to 99 atoms): 131 to 304 s each on 16 vCPUs (AMD EPYC, Intel Xeon).", "optB88-vdW single point on a slab, with a search for lower electronic states, 2 runs (96 to 99 atoms): 66 to 105 s each on 16 vCPUs (Intel Xeon).", "RPBE single point on a slab, with a search for lower electronic states, 2 runs (96 to 99 atoms): 47 to 230 s each on 16 vCPUs (Intel Xeon).", "rev-vdW-DF2 force constants of an adsorbate by finite differences in the DFT code (99 atoms): 565 s on 16 vCPUs (Intel Xeon)."]}